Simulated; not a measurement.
{"step": "Ru(dmpd)2* → Ru(dmpd)* + dmpd*", "covered_by": "NH*, 12 in the cell, or 7.5 a nm²", "abbreviations": {"dmpd": "2,4-dimethylpentadienyl, C7H11"}, "face": "Ru(0001)", "about": "Part of a network of reactions for the thermal atomic layer deposition of Ru on itself. The slab was cut from the crystal at rev-vdW-DF2's lattice (a = 2.711, c = 4.276 Å), and is 6.4 Å thick, with its lowest 50% of atoms held. In rev-vdW-DF2's tests of this slab with Cl, CO and an adatom, a finer k-mesh than the energies' moved an energy of adsorption by up to 0.01 eV (0.5%), a wider cell (where the site was the same) by 0.01 eV (0.6%), and more held layers by 0.07 eV (3.3%), where the percentages are of those energies' mean size.", "method": "Plane-wave PAW DFT in our DFT code. rev-vdW-DF2 made the structures and vibrations, from starts that learned potentials proposed, and r²SCAN+rVV10, optB88-vdW and RPBE are single points on those structures. optB88-vdW is close kin to rev-vdW-DF2, so their agreement shows little. RPBE has no dispersion, so it binds large fragments too weakly, to the slab and to each other. A star marks what is adsorbed. Energies are electronic, with no zero-point energy unless they say so. PET-MAD ran with D3 dispersion. The slab is Ru100, with its lowest 50 atoms held, in a cell of 1.59 nm² by 27.5 Å, with a dipole correction. Its k-mesh is 2×2 shifted for structures and 3×3 shifted for energies, which are extrapolated from a Gaussian smearing of 0.2 eV. Each energy had a search for lower electronic states. rev-vdW-DF2's also tested for a magnet, and the other methods have spin only where it found one. In a bond or a structure the slab's atoms are marked (s) and the layer's (l), and z is from the slab's highest atom under the layer alone. Atoms count as bonded within 1.22 times the sum of their covalent radii plus 0.1 Å, and hollows of different stacking aren't told apart. Wavenumbers are with the slab held still, so by the reduced mass the stretch of a bond to one of its atoms is too low, by up to about half where that atom is much the lighter. The layer is held still too, so the stretch of a heavy atom's bond to one of its light atoms can be several times too low. The layer's copies are spectators, and whatever the equation names is added to them. Every structure has that same count, which stay whole on the slab but are arranged anew, and its energy is taken against the layer alone, as its own search arranged it, which needn't be the lowest way. What is added can squeeze the spectators into the rest of a small cell, which can cost more than on a wide face at this coverage. Only a metal atom that is added, bare or in a complex, may bond to spectators, and not if one of its ligands is their like. Any other bond to one counts as another species, and so as another step. Whether such a layer would form, or last at a process's temperature, isn't tested here. Each reactant and product is at its lowest found, in a cell of its own with the whole layer. But Ru(dmpd)2* was sought by landing the free molecule, so a lower form may lie behind a barrier. A path may pass through such a form, and the values still count from the given one.", "the_layer_alone_in_rev-vdW-DF2": {"copies_by_their_bonds": {"N to 3 Ru": 12}}, "search": "The learned potential PET-MAD began 32 scans, tried tops in 64 further arrangements of the spectators, and refined the lowest. A further search put DFT's top on the clean face among the spectators. DFT tried only the lowest few paths, and a lower one may exist. Moves between sites, of the spectators too, are taken to be faster than the step.", "known_errors": ["Against 15 barriers of small molecules on Ru, Rh, Ir and NiAl, derived from measurements (three are those of functionals that match molecular beams, one of them RPBE), the mean absolute error was 0.41 eV (46% of the mean size) in rev-vdW-DF2, 0.50 (55%) in r²SCAN+rVV10, 0.35 (39%) in optB88-vdW and 0.16 (18%) in RPBE. On average rev-vdW-DF2 put the 7 from the gas 0.56 eV (77%) too low, the 5 splittings on the surface 0.29 eV (31%) too low and the 3 recombinations 0.28 eV (22%) too high. In rev-vdW-DF2, 29 differences between them of over 0.2 eV (0.87 on average) were 58% off, and 86% had the right sign. So rev-vdW-DF2 missed our pass mark (0.2 eV and 25%, with differences under 50% off and 85% right in sign). RPBE met it. Trends between faces are barely tested. No measured case had a halogen, a precursor or a large ligand, or was on Mo or a silicide.", "In all 26 whole reactions that were checked against tabulated enthalpies (of metal halides, carbonyls and RuO₄), all four methods put the way from the gaseous precursor to the film too far uphill, by a mean 1.6 to 1.9 eV a molecule (47% to 57% of the mean size). Their spread doesn't show this error, and how it's shared among the steps is unknown.", "That check is of clean faces. Among spectators only two values were checked, water's binding among O on Ru and CO's barrier to burning among O on Rh (with 0.44 of a layer, against the measured 0.5), and the mean absolute error was 0.18 eV (20% of the mean size) in rev-vdW-DF2, 0.33 (37%) in r²SCAN+rVV10, 0.18 (21%) in optB88-vdW and 0.27 (30%) in RPBE. These are too few for a pass.", "A lower arrangement may exist. A fragment that is no step's reactant has seldom had such a start.", "Of 161 random states and tops on covered faces, a search twice as long from another seed found one lower by over 0.1 eV for 29 (18%), by 1.12 eV at most, and only a higher one for 25. It found one for 1 of the 2 that had none.", "In 14 random cases with no spin in the narrower cells, VASP's r²SCAN+rVV10 gave the saddles' heights over their two ends within 0.008 eV of this program's on average (1.0% of their mean size), and 0.04 eV at worst."], "outcome": "The top is a saddle that was converged on DFT's forces, with a negative curvature along its mode. DFT relaxations from its two sides gave the structures before and after it. Those could stop at 0.05 eV/Å, so either may be a shelf and no true minimum. The saddle's mode hardly changes the reacting Ru–C distance, so it's mainly another motion, such as a turn, a slide or an approach to the slab.", "top_above_the_reactants_eV": {"covered": {"r²SCAN+rVV10": 1.56, "optB88-vdW": 1.84, "RPBE": 3.13}}, "top_above_the_free_molecule_eV": {"covered": {"r²SCAN+rVV10": 1.02, "optB88-vdW": 1.38, "RPBE": 4.51, "signs": "agree"}}, "rates": {"about": "By transition-state theory, at kT/h over the highest in free energy of the top and the two sides, with no tunnelling, diffusion or count of equivalent paths. Where two fragments meet, a constant is per site, and is to be multiplied by both coverages. The adsorbate's atoms vibrate harmonically on a rigid slab, with imaginary modes and those under 50 cm⁻¹ raised to that, which understates the entropy of what is loosely bound. They leave out the layer's own vibrations and the entropy of its arrangements. The products apart have no energy here, so no rise to them is counted.", "°C": [200, 300, 400], "forward": {"rev-vdW-DF2_zero_point_change_to_the_top_eV": -0.13, "rev-vdW-DF2_prefactor_over_the_top_at_300_°C_per_s": "6.0e+11", "log10_rate_constant_per_s": {"rev-vdW-DF2": [-5.6, -2.5, -0.4], "r²SCAN+rVV10": [-3.6, -0.8, 1.1], "optB88-vdW": [-6.6, -3.3, -1.0], "RPBE": [-20.2, -14.6, -10.7], "range": [16.6, 13.8, 11.8], "range_without_RPBE": [3.0, 2.5, 2.1]}}, "from_the_gas": {"about": "Of an ideal gas that is trapped at every collision, and then either leaves or takes this step, on 15 sites a nm². It assumes a free way to where the path begins, which may be a ready hole in the layer, so the real chance may be orders of magnitude lower.", "collisions_per_site_and_s_at_10_Pa": [4700.0, 4300.0, 4000.0], "log10_chance_per_collision_if_the_way_in_is_free": {"rev-vdW-DF2": [-20.5, -17.8, -15.9], "r²SCAN+rVV10": [-15.5, -13.6, -12.3], "optB88-vdW": [-19.2, -16.8, -15.0], "RPBE": [-52.6, -44.3, -38.4], "range": [37.1, 30.7, 26.1], "range_without_RPBE": [5.0, 4.2, 3.6]}}}, "in_rev-vdW-DF2": {"apart": {"Ru(dmpd)2*": "no bond to the slab"}, "along_the_path": {"before": {"eV_against_the_top_on_the_structures_mesh": -0.76, "parting_Ru1–C20_Å": 2.29, "bonded": "Ru to 1 Ru; C to 1 Ru; Ru to a spectator's N"}, "top": {"eV_against_the_top_on_the_structures_mesh": 0.0, "parting_Ru1–C20_Å": 2.67, "bonded": "Ru to 1 Ru; C to 1 Ru (×3); Ru to a spectator's N"}, "after": {"eV_against_the_top_on_the_structures_mesh": -0.74, "parting_Ru1–C20_Å": 3.88, "bonded": "C to 1 Ru (×2); C to 2 Ru; Ru to a spectator's N (×2)"}}, "at_the_top": {"bonds_to_the_slab_Å": {"Ru1–Ru(s)": [3.08], "C20–Ru(s)": [2.23], "C30–Ru(s)": [2.36], "C31–Ru(s)": [2.23]}, "own_bonds_Å": {"Ru1–C2": 2.14, "Ru1–C5": 2.1, "C2–C5": 1.43, "Ru1–C10": 2.1, "C5–C10": 1.46, "Ru1–C12": 2.21, "C10–C12": 1.44, "Ru1–C13": 2.25, "C12–C13": 1.43, "C20–C23": 1.45, "C23–C24": 1.51, "C23–C28": 1.38, "C28–C30": 1.45, "C30–C31": 1.45, "C30–C34": 1.52}, "bader_charge_e": -0.27, "bader_charges_e": {"Ru1": 0.69, "C2": -0.12, "C5": -0.06, "C6": 0.03, "C10": -0.11, "C12": -0.07, "C13": -0.16, "C16": 0.02, "C20": -0.23, "C23": -0.0, "C24": 0.01, "C28": -0.04, "C30": -0.06, "C31": -0.22, "C34": 0.01}, "work_function_eV": {"the_layer_alone": 3.21, "with_it": 3.13}, "wavenumbers_cm-1": "48 57 65 70 86 103 128 130 133 146 151 155 174 197 206 219 229 233 243 282 295 306 317 319 350 367 381 399 424 434 455 460 524 535 561 567 587 599 675 698 759 779 785 822 827 838 844 851 870 912 938 949 967 977 985 987 995 1001 1007 1008 1012 1025 1079 1154 1171 1229 1281 1303 1309 1334 1339 1339 1354 1354 1357 1371 1390 1396 1411 1417 1425 1428 1431 1434 1438 1443 1449 1464 1527 2568 2729 2783 2881 2886 2925 2929 2945 2952 2975 2984 2986 2995 2995 2999 3003 3018 3021 3030 3034 3050 3117", "to_the_nearest_spectators_Å": ["Ru1–N(l) 2.05", "H15–H(l) 1.91", "H17–H(l) 1.99"]}}, "notes": ["Ru(dmpd)2* is bound differently on the clean face (C to 1 Ru (×2); C to 3 Ru), so the two faces' values are of unlike states.", "The clean face's top is no saddle.", "The two faces' tops are bound in unlike ways, so their difference includes a change of path.", "In RPBE the reactant lies above the free molecule at this structure, so barriers and rates from that state mean little there."], "doubts": ["Some of these results are doubtful; see the notes after them."], "notes_on_the_results": {"doubts": ["On a rigid slab the saddle has no imaginary mode, so its lowest one is left out of the rates."]}, "run_times": ["a search for a fragment's layers with the learned potential PET-MAD (162 atoms): 2,599 s on 16 vCPUs (AMD EPYC).", "anneals by molecular dynamics, and relaxations with a learned potential, and not DFT (124 atoms): 93 s on one shared H100.", "relaxations with a learned potential, and not DFT (124 atoms): 1 s on one shared H100.", "rev-vdW-DF2 relaxation of a slab in our DFT code, 4 runs (124 atoms): 105 to 121 s each on 16 vCPUs (AMD EPYC).", "rev-vdW-DF2 single point on a slab in our DFT code, with a search for lower electronic states, 3 runs (124 atoms): 66 to 900 s each on 16 vCPUs (AMD EPYC).", "a search for a fragment's poses with the learned potential PET-MAD (137 atoms): 585 s on 16 vCPUs (AMD EPYC).", "a search for a step's saddles with the learned potential PET-MAD, 3 runs (137 to 161 atoms): 2,276 to 6,496 s each on 16 vCPUs (AMD EPYC, Intel Xeon).", "a search for a fragment's poses among spectators with the learned potential PET-MAD (161 atoms): 506 s on 16 vCPUs (AMD EPYC).", "a run of our DFT code that needed more memory, 8 runs (161 atoms): 293 to 23,967 s each on 16 vCPUs (AMD EPYC, Intel Xeon).", "rev-vdW-DF2 search for a saddle and its ends in our DFT code, with the learned potential PET-MAD choosing the steps (161 atoms): 19,680 s on 32 vCPUs (AMD EPYC).", "r²SCAN+rVV10 single point on a slab in our DFT code, with a search for lower electronic states, 2 runs (124 to 161 atoms): 358 to 490 s each on 16 vCPUs (AMD EPYC).", "optB88-vdW single point on a slab in our DFT code, with a search for lower electronic states, 2 runs (124 to 161 atoms): 111 to 154 s each on 16 vCPUs (AMD EPYC).", "RPBE single point on a slab in our DFT code, with a search for lower electronic states, 2 runs (124 to 161 atoms): 78 to 191 s each on 16 vCPUs (AMD EPYC, Intel Xeon).", "rev-vdW-DF2 single point on a slab in our DFT code, with a search for lower electronic states (161 atoms): 405 s on 32 vCPUs (AMD EPYC).", "rev-vdW-DF2 force constants of an adsorbate by finite differences in our DFT code, 7 runs (161 atoms): 1,321 to 2,543 s each on 32 vCPUs (AMD EPYC, Intel Xeon)."]}